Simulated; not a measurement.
{"formula": "Na2CeN2", "space_group": "P-3m1", "property": "effective masses", "method": {"name": "r²SCAN+rVV10 without spin–orbit coupling or phonons, as the bare bands' conductivity masses, averaged over each edge's carriers at 300 K", "program": "The DFT code and BoltzTraP2 26.3.1"}, "notes": ["A carrier's mass is the harmonic mean over directions.", "The distance to the next band is the least at one k-point, among the states within 0.1 eV of the edge.", "Coordinates of k are in the reciprocal axes of the conventional cell.", "The remaining notes are on the crystal's structure and ground state.", "The gap in r²SCAN+rVV10 is typically 20 to 30% too narrow, by our tests."], "caution": "Some of these results are doubtful; see the notes after them.", "values": {"electron_mass_mₑ": 12, "electron_masses_by_direction_mₑ": {"in the ab plane": 15, "along c": 8.5}, "electron_density_of_states_mass_mₑ": 14, "effective_density_of_conduction_states_at_300_K_per_cm3": 1.4e+21, "conduction_bottom_at": "A", "distance_to_the_next_conduction_band_eV": 0.23, "hole_mass_mₑ": 1.7, "hole_masses_by_direction_mₑ": {"in the ab plane": 1.4, "along c": 3.2}, "hole_density_of_states_mass_mₑ": 2.7, "effective_density_of_valence_states_at_300_K_per_cm3": 1.1e+20, "valence_top_at": "K", "distance_to_the_next_valence_band_eV": 0.55}, "structure": {"cell": {"a": 3.704, "c": 6.266}, "sites": [["Na", "2d", "1/3", "2/3", 0.3717], ["Ce", "1a", 0, 0, 0], ["N", "2d", "1/3", "2/3", 0.8107]], "relaxed_in": "r²SCAN+rVV10", "starting_structure": "a calculated one from the Alexandria database"}, "ground_state": {"method": "r²SCAN+rVV10", "program": "dft", "energy_above_hull_meV_per_atom": 62, "magnetic_order": "none"}, "notes_on_the_results": {"notes": ["HSE06 puts the conduction bottom near k = (0.17, 0.17, 0.5), so the electrons' masses may differ from these.", "The gap of these bands, 1.52 eV, is well under HSE06's with spin–orbit coupling, 2.78, so their edges may be other states than the real ones, or have other shapes.", "The conduction band may be cerium's 4f, which r²SCAN misplaces.", "The remaining notes are on the crystal's structure and ground state.", "The crystal's strongest bonds, judged by their lengths, formed layers before its relaxation, and now form a three-dimensional network."], "on_the_method": {"known_error": "We have no test on bands as narrow as its electrons', whose masses depend strongly on the functional, and whose real carriers often hop as small polarons."}}, "run_times": {"this_property": ["r²SCAN+rVV10 single point with band energies, 5 runs (5 atoms, 144 k-points): from 7 s (bands at 94 k-points) to 9 s (bands at 320 k-points) on 4 vCPUs (Intel Xeon), summing to 41 s.", "BoltzTraP2, band interpolation and Boltzmann transport (5 atoms, 8 bands, 404 irreducible k-points): 15 s on 4 vCPUs (Intel Xeon).", "Together these used 3.7 vCPU-minutes."]}}